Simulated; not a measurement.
{"formula": "ZrSe3", "space_group": "Pmmn", "property": "relaxed structure and ground state", "method": {"name": "RPBE", "program": "dft", "in_general": "The crystal is relaxed with density functional theory in a plane-wave PAW code, using RPBE, a GGA functional, with spin. DFT starts from a learned potential's guess (PET-MAD or PET-OMat) where that lies near the starting structure, and from the starting structure too where the guess goes far. A few collinear magnetic orders are tried wherever a moment survives, and the relaxation keeps the starting symmetry unless such an order lowers it. All this is at 0 K, for perfectly ordered crystals, without zero-point energy, spin–orbit coupling, a Hubbard U or long-range dispersion forces."}, "caution": "Some of these results are doubtful; see the notes after them.", "structure": {"origin_choice": 2, "cell": {"a": 3.814, "b": 5.593, "c": 11.428}, "sites": [["Zr", "2a", 0.25, 0.25, 0.13], ["Se", "2b", 0.25, 0.75, 0.0449], ["Se", "4e", 0.25, 0.5381, 0.7259]], "relaxed_in": "RPBE", "starting_structure": "a measured one from the Crystallography Open Database", "before_relaxation": {"space_group": "P2_1/m", "cell": {"a": 5.41, "b": 3.77, "c": 9.45, "beta": 97.5}, "sites": [["Zr", "2e", 0.215, 0.25, 0.343], ["Se", "2e", 0.045, 0.25, 0.825], ["Se", "2e", 0.612, 0.25, 0.831], ["Se", "2e", 0.736, 0.25, 0.447]]}}, "values": {"volume_Å3_per_atom": 30.47, "density_g_per_cm3": 4.47, "formation_energy_eV_per_atom": -1.001, "band_gap_eV": 0.7, "least_direct_gap_eV": 0.75, "magnetic_order": "none"}, "measured": ["The calculation began from the structure of COD 1538873 (Naturwissenschaften 45, 416, 1958)."], "notes_on_the_results": {"notes": ["Relaxed ZrSe₃: space group Pmmn, 8 atoms in the primitive cell, 30.47 Å³ per atom, 4.47 g/cm³", "The crystal began in space group P2_1/m with 8 atoms in the primitive cell, and ended within 0.03 Å of this higher symmetry.", "Neighbours: Zr has 8 Se (2 at 2.76, 4 at 2.78 and 2 at 2.96 Å). Se1 has 4 Zr (2 at 2.76 and 2 at 2.96 Å). Se2 has 1 Se at 2.37 Å and 2 Zr at 2.78 Å. The shortest Zr–Zr distance is 3.81 Å.", "The strongest bonds, judged by their lengths, form layers, and the shortest contact between those is Se–Se at 5.52 Å.", "DFT ends in this structure from a learned potential's guess, which lay near the starting structure.", "Formation energy: −1.001 eV per atom, from hcp Zr (space group P6_3/mmc) and trigonal Se (space group P3_121).", "Magnetism: no moments survive from a start with parallel spins.", "Band gap (RPBE): 0.70 eV, indirect, from Γ to a point near k = (0, 0.48, 0.46). The least direct gap is 0.75 eV, at the zone-boundary point k = (0, 0, 0.5). Here k is in the reciprocal axes of the conventional cell."], "on_the_method": {"caveats": ["Its layers, chains or molecules are all but unbound in this functional, so its volume probably depends on where the relaxation stopped."]}}, "run_times": {"this_calculation": ["RPBE single point, 2 runs (8 atoms): 16 s (192 k-points) and 37 s (48 k-points, spin-polarised) on 4 vCPUs.", "RPBE relaxation, 2 runs (8 atoms): 87 s (72 k-points, 7 steps) and 4.5 min (96 k-points, 18 steps) on 4 vCPUs (Intel Xeon).", "RPBE relaxation (8 atoms, 160 k-points, 4 steps): 7 s on 16 vCPUs (AMD EPYC).", "RPBE single point with band energies, 6 runs (8 atoms, 96 k-points): from 11 s (bands at 34 k-points) to 48 s (bands at 23 k-points) on 4 vCPUs (Intel Xeon), summing to 2.9 min.", "Together these used 41 vCPU-minutes."]}}